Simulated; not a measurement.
{"formula": "LaCe2Cu4Si4", "space_group": "Immm", "property": "magnetic ground state among collinear orders", "method": {"name": "r²SCAN", "program": "dft", "known_error": "On compounds of Ce, Yb and the actinides in our tests, it told rightly whether a magnet has a net moment or is an antiferromagnet in 29 of 41, and gave moments to 30 of 43 that have no magnetic order. Its competing phases and elements may have used any of our builds. Put on one zero, their energies agreed within 0.13 meV per atom in nine of ten, but about one magnetic run in fifty ended in another state."}, "notes": ["The moments are spins alone, and a site's is that within a sphere whose radius is about 0.4 of its atom's shortest bond.", "r²SCAN leaves the 4f electron of trivalent Ce at the Fermi level, which can make an insulator a metal. A partly filled 4f shell has several states in r²SCAN, and a calculation can end in one that is up to 0.1 eV per atom above the lowest.", "r²SCAN can give a metal moments that are too large, or that the real one lacks, and can choose the wrong order.", "The moment on Ce is the spin alone, without the orbital moment, which opposes the spin and is usually larger."], "caution": "Some of these results are doubtful; see the notes after them.", "values": {"magnetic_order": "antiferromagnetic", "kind_of_order_is_decided_in_this_method": true, "net_moment_μB_per_formula_unit": 0.0, "site_moments_μB": {"Ce": [0.85, -0.85]}, "list_of_orders": [{"order": "the ground state's order (spins opposed in all of the Ce–Ce pairs at 4.16 Å, all at 4.20 Å and none at 7.24 Å)", "energy_meV_per_magnetic_atom": -8.2}, {"order": "spins opposed in all of the Ce–Ce pairs at 4.16 Å, none at 4.20 Å and none at 7.24 Å", "energy_meV_per_magnetic_atom": -5.4}, {"order": "spins opposed in all of the Ce–Ce pairs at 4.16 Å, all at 4.20 Å and all at 7.24 Å", "energy_meV_per_magnetic_atom": -4.9}, {"order": "spins opposed in all of the Ce–Ce pairs at 4.16 Å, none at 4.20 Å and all at 7.24 Å", "energy_meV_per_magnetic_atom": -4.4}, {"order": "parallel spins", "energy_meV_per_magnetic_atom": 0}]}, "structure": {"cell": {"a": 4.157, "b": 4.204, "c": 23.723}, "sites": [["La", "2a", 0, 0, 0], ["Ce", "4j", 0.5, 0, 0.1527], ["Cu", "4i", 0, 0, 0.2496], ["Cu", "4j", 0.5, 0, 0.4019], ["Si", "4i", 0, 0, 0.4484], ["Si", "4j", 0.5, 0, 0.3032]], "relaxed_in": "r²SCAN", "starting_structure": "a calculated one from the Open Quantum Materials Database"}, "ground_state": {"method": "r²SCAN", "program": "dft", "energy_above_hull_meV_per_atom": 0}, "notes_on_the_results": {"notes": ["By their coarse meshes of k-points, the list's energies can be several meV off.", "Spins are opposed in all of the Ce–Ce pairs at 4.16 Å and in all at 4.20 Å. The spins form alternating (110) layers, 3.0 Å apart.", "This is the lowest state found from 11 collinear starts. The list's distances and energies, per Ce, are from rougher runs with fewer k-points, on the structure relaxed from parallel spins. With the full k-points, and relaxed only where that promised a gain, this state lies 7.9 meV per Ce below parallel spins. Relaxing this order promised next to no gain, so its structure is the one to which the parallel start relaxed. The list leaves out further states, from −3.0 up."]}}